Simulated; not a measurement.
{"formula": "Co2MnO6", "space_group": "P-1", "property": "Bader charges", "method": {"name": "r²SCAN+U+rVV10 (U = 2.3 eV on Co and 1.7 eV on Mn), with Bader's analysis of the density", "program": "our DFT code", "known_error": "In our tests on over 100 crystals, our DFT code's and VASP's mean charges of an element differed by 0.01 e in the median, and by about 0.3 e at most, in perchlorates, where our DFT code's match a calculation with all the electrons."}, "notes": ["Sites are numbered by element in the order of the structure's list, and are given only where an element's atoms differ by 0.05 e or more.", "A Bader charge is not an oxidation state: in a salt it's usually smaller, and in an alloy it also counts how the atoms share the space.", "Our own script averages the atoms' charges, and gives any maximum of the density on a bond between two like atoms of a non-metal or metalloid to those atoms.", "The remaining notes are on the crystal's structure and ground state.", "The crystal's structure is within 0.1 Å of space group C2/m.", "In our tests on oxides, the gap in r²SCAN with a U missed measured ones by 0.5 eV on average, and was about as often too wide as too narrow.", "r²SCAN+U+rVV10 can choose the wrong magnetic order, or give one to a crystal that really has none.", "With a U, an order of the d orbitals can distort a crystal far more than it really does."], "values": {"mean_charges_e": {"Co": 1.68, "Mn": 2.0, "O": -0.89}, "charges_of_unlike_sites_e": {"O1": -0.89, "O2": -0.84, "O3": -0.95}, "mean_basin_volumes_Å3": {"Co": 6.7, "Mn": 6.7, "O": 11.8}}, "structure": {"cell": {"a": 2.832, "b": 5.481, "c": 6.119, "alpha": 79.43, "beta": 76.64, "gamma": 89.3}, "sites": [["Co", "2i", 0.3342, 0.6643, 0.3344], ["Mn", "1a", 0, 0, 0], ["O", "2i", 0.1601, 0.109, 0.6788], ["O", "2i", 0.1714, 0.5619, 0.6499], ["O", "2i", 0.4977, 0.7674, 0.0162]], "relaxed_in": "r²SCAN+U+rVV10 (U = 2.3 eV on Co and 1.7 eV on Mn)", "starting_structure": "a calculated one from the Alexandria database"}, "ground_state": {"method": "r²SCAN+U+rVV10", "program": "our DFT code", "energy_above_hull_meV_per_atom": 164, "magnetic_order": "antiferromagnetic"}, "notes_on_the_results": {"notes": ["The remaining notes are on the crystal's structure and ground state.", "The crystal's relaxation began in space group C2/m with 9 atoms in the primitive cell, and didn't keep that symmetry."]}, "run_times": {"this_property": ["Our DFT code, r²SCAN+U+rVV10 single point with Bader charges (18 atoms, 240 k-points, spin-polarised): 46 s on 16 vCPUs (AMD EPYC)."]}}